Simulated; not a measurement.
{"formula": "CaMg14CrO16", "space_group": "Pmmm", "property": "electronic permittivity and Born charges", "method": {"name": "HSE06 perturbation theory, with the ions held, on the structure from r²SCAN+U (U = 1 eV on Cr), in its magnetic order", "program": "dft", "known_error": "In our tests of HSE06 on 15 magnetic insulators, beside four in which it gave no value or didn't finish, the electronic permittivity was typically 6% from the measured one, and no crystal's mean error was much over 10%, except in two compounds of Eu, whose values were 20 and 51% too high."}, "notes": ["The indices and the reflectance, at normal incidence, hold well below the gap and above the vibrations, and the polarisability is by Clausius and Mossotti's relation. A single permittivity is a mean over directions, and the single index and the reflectance follow from the mean electronic permittivity. The principal indices are listed lowest first, and the birefringence is their spread.", "Tensors have x along a and y in the plane of a and b, and a Born tensor is that of the atom at its site's listed position, with a row for each direction of the field. An element's sites are numbered in the structure's order.", "The structure's stability wasn't tested in HSE06.", "The remaining notes are on the crystal's structure and ground state.", "In our tests on oxides, the gap in r²SCAN with a U missed measured ones by 0.5 eV on average, and was about as often too wide as too narrow.", "r²SCAN+U can choose the wrong magnetic order, or give one to a crystal that really has none."], "caution": "Some of these results are doubtful; see the notes after them.", "structure": {"cell": {"a": 4.276, "b": 8.463, "c": 8.597}, "sites": [["Ca", "1a", 0, 0, 0], ["Mg", "1c", 0, 0, 0.5], ["Mg", "1g", 0, 0.5, 0.5], ["Mg", "2o", 0.5, 0.2553, 0], ["Mg", "2p", 0.5, 0.2507, 0.5], ["Mg", "2s", 0.5, 0, 0.2564], ["Mg", "2t", 0.5, 0.5, 0.2537], ["Mg", "4u", 0, 0.2538, 0.256], ["Cr", "1e", 0, 0.5, 0], ["O", "1b", 0.5, 0, 0], ["O", "1d", 0.5, 0, 0.5], ["O", "1f", 0.5, 0.5, 0], ["O", "1h", 0.5, 0.5, 0.5], ["O", "2m", 0, 0.2631, 0], ["O", "2n", 0, 0.2497, 0.5], ["O", "2q", 0, 0, 0.2632], ["O", "2r", 0, 0.5, 0.2652], ["O", "4v", 0.5, 0.2501, 0.2494]], "relaxed_in": "r²SCAN+U (U = 1 eV on Cr)", "starting_structure": "a calculated one from the Materials Project"}, "values": {"electronic_permittivity": 3.16, "refractive_index": 1.78, "principal_refractive_indices": [1.77, 1.773, 1.788], "birefringence": 0.018, "reflectance_below_the_gap": 0.078, "electronic_polarisability_Å3_per_formula_unit": 31.1, "electronic_permittivity_tensor": [[3.2, 0, 0], [0, 3.14, 0], [0, 0, 3.13]], "born_charges_e": [{"site": "Ca", "mean": 2.37, "tensor": [[2.46, 0, 0], [0, 2.46, 0], [0, 0, 2.18]]}, {"site": "Mg1", "mean": 2.0, "tensor": [[1.99, 0, 0], [0, 1.99, 0], [0, 0, 2.02]]}, {"site": "Mg2", "mean": 2.01, "tensor": [[1.98, 0, 0], [0, 1.97, 0], [0, 0, 2.07]]}, {"site": "Mg3", "mean": 2.01, "tensor": [[2.04, 0, 0], [0, 2.05, 0], [0, 0, 1.94]]}, {"site": "Mg4", "mean": 2.05, "tensor": [[2.03, 0, 0], [0, 2.02, 0], [0, 0, 2.08]]}, {"site": "Mg5", "mean": 2.02, "tensor": [[2.02, 0, 0], [0, 2.02, 0], [0, 0, 2.03]]}, {"site": "Mg6", "mean": 2.03, "tensor": [[2.06, 0, 0], [0, 1.96, 0], [0, 0, 2.06]]}, {"site": "Mg7", "mean": 2.03, "tensor": [[2.0, 0, 0], [0, 2.04, -0.08], [0, -0.07, 2.04]]}, {"site": "Cr", "mean": 1.96, "tensor": [[2.0, 0, 0], [0, 2.09, 0], [0, 0, 1.79]]}, {"site": "O1", "mean": -2.17, "tensor": [[-2.48, 0, 0], [0, -2.07, 0], [0, 0, -1.95]]}, {"site": "O2", "mean": -2.02, "tensor": [[-2.01, 0, 0], [0, -2.01, 0], [0, 0, -2.06]]}, {"site": "O3", "mean": -1.98, "tensor": [[-2.53, 0, 0], [0, -1.67, 0], [0, 0, -1.75]]}, {"site": "O4", "mean": -2.05, "tensor": [[-2.03, 0, 0], [0, -1.98, 0], [0, 0, -2.14]]}, {"site": "O5", "mean": -2.04, "tensor": [[-1.82, 0, 0], [0, -2.54, 0], [0, 0, -1.76]]}, {"site": "O6", "mean": -2.03, "tensor": [[-2.0, 0, 0], [0, -2.0, 0], [0, 0, -2.09]]}, {"site": "O7", "mean": -2.06, "tensor": [[-2.01, 0, 0], [0, -2.05, 0], [0, 0, -2.12]]}, {"site": "O8", "mean": -2.05, "tensor": [[-1.99, 0, 0], [0, -1.89, 0], [0, 0, -2.26]]}, {"site": "O9", "mean": -2.02, "tensor": [[-2.02, 0, 0], [0, -2.02, 0.02], [0, 0.02, -2.02]]}]}, "ground_state": {"method": "r²SCAN+U", "program": "dft", "energy_above_hull_meV_per_atom": 70, "magnetic_order": "ferromagnetic", "kind_of_order_is_decided_in_this_method": false}, "notes_on_the_results": {"notes": ["Where the gap without exact exchange is narrow or closed, as it is here, HSE06's electronic permittivity can be far off.", "The remaining notes are on the crystal's structure and ground state.", "The lowest calculated mixture of competing phases rests on the fitted energy of Cr, with which that metal's compounds are usually off by 0.1 eV for each of its atoms, and seldom by over 0.3. Alloys and other metal-rich compounds of Cr are left out in r²SCAN+U, and one of them might lower the mixture.", "The magnetic order is undecided, since the lowest states are too close to rank with confidence.", "The gap depends on the order: in r²SCAN+U and on the same k-points, another state, with opposed spins and no net moment, has a gap that is 0.12 eV wider."]}, "run_times": {"this_property": ["HSE06 single point (32 atoms, 16 k-points, spin-polarised): 2.5 min on 16 vCPUs (Intel Xeon).", "HSE06 DFPT permittivity and Born charges with their ground state (32 atoms, 16 k-points, further k-points of its own for the field's response, spin-polarised): 8.6 min on 32 vCPUs (Intel Xeon).", "Together these used 5.2 vCPU-hours."]}}